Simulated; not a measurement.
{"formula": "Rb2CeAg2S4", "space_group": "C2/m", "property": "relaxed structure and formation energy", "method": {"name": "r²SCAN+rVV10", "program": "dft", "known_error": "On compounds with a large volume per atom in our tests, it missed measured formation enthalpies by 0.06 eV per atom and volumes by 1.7% on average. Its competing phases and elements may have used any of our builds. Put on one zero, their energies agreed within 0.13 meV per atom in nine of ten, but about one magnetic run in fifty ended in another state."}, "notes": ["A learned potential took the relaxation's first steps, and DFT finished it. No distortion of lower symmetry was looked for, except any that an order of spins or orbitals brings, so the crystal may be unstable against one.", "The hull is built from a list of measured and predicted phases of these elements, in the same method. Most of those were relaxed by a learned potential and then loosely by DFT, which in a few left the potential's cell as it was.", "In our tests the cohesive energies of 22 transition metals missed by 0.4 eV per atom on average, and a compound carries its elements' errors in proportion.", "A label such as S1 counts that element's sites, in the structure's order.", "The formation energy is relative to bcc Rb, fcc Ag, fcc Ce and orthorhombic S₈.", "Our list of phases has no other structure of this formula, so none was compared.", "r²SCAN leaves the 4f electron of trivalent Ce at the Fermi level, which can make an insulator a metal. A partly filled 4f shell has several states in r²SCAN, and a calculation can end in one that is up to 0.1 eV per atom above the lowest.", "r²SCAN+rVV10 puts Cu's and Ag's filled d levels too high, so such a compound's gap is typically 0.6 to 1.1 eV too narrow, and can close."], "caution": "Some of these results are doubtful; see the notes after them.", "structure": {"cell": {"a": 14.985, "b": 4.14, "c": 7.806, "beta": 109.79}, "sites": [["Rb", "4i", 0.1352, 0, 0.5662], ["Ag", "4i", 0.3201, 0, 0.0173], ["Ce", "2a", 0, 0, 0], ["S", "4i", 0.1922, 0, 0.1869], ["S", "4i", 0.4887, 0, 0.231]], "relaxed_in": "r²SCAN+rVV10", "before_relaxation": {"source": "a calculated one from the Alexandria database", "space_group": "C2/m", "cell": {"a": 15.178, "b": 4.2, "c": 7.919, "beta": 109.64}, "sites": [["Rb", "4i", 0.1362, 0, 0.5668], ["Ag", "4i", 0.3216, 0, 0.0165], ["Ce", "2a", 0, 0, 0], ["S", "4i", 0.1911, 0, 0.1828], ["S", "4i", 0.4893, 0, 0.2271]]}}, "values": {"formation_energy_eV_per_atom": -1.306, "energy_above_hull_meV_per_atom": 0, "cohesive_energy_eV_per_atom": 4.05, "band_gap_eV": 0.56, "gap_is_direct": false, "least_direct_gap_eV": 0.6, "density_g_per_cm3": 4.77, "volume_Å3_per_atom": 25.32, "magnetic_order": "none", "dimensions_of_bonding": 3, "is_polar": false, "nearest_neighbours_Å": {"Ag–S": 2.51, "Ce–S": 2.75, "Rb–S": 3.35}, "neighbours": {"Rb": "7 S at 3.35 to 3.50 Å", "Ag": "4 S (1 at 2.51, 2 at 2.58 and 1 at 2.67 Å), 2 Ag at 2.90 Å and 2 Ce at 3.44 Å [AgS₄ tetrahedron, angles 105 to 114°]", "Ce": "6 S (2 at 2.75 and 4 at 2.79 Å) and 4 Ag at 3.44 Å [CeS₆ octahedron, angles 84 to 96°]", "S1": "3 Ag (2 at 2.58 and 1 at 2.67 Å), 1 Ce at 2.75 Å and 3 Rb (1 at 3.35 and 2 at 3.36 Å)", "S2": "1 Ag at 2.51 Å, 2 Ce at 2.79 Å and 4 Rb (2 at 3.47 and 2 at 3.50 Å)"}, "shortest_distances_of_other_pairs_Å": {"Rb–Ag": 3.67, "Rb–Rb": 3.83}, "lowest_mixture_of_other_formulas": [{"formula": "RbCeAgS3", "space_group": "Cmcm", "share_of_atoms": 0.444, "formation_energy_eV_per_atom": -1.524, "structure_is_by_analogy": true}, {"formula": "Rb2Ag4S3", "space_group": "C2/m", "share_of_atoms": 0.333, "formation_energy_eV_per_atom": -0.6, "structure_is_from": "the Materials Project"}, {"formula": "Rb2CeS3", "space_group": "C2/m", "share_of_atoms": 0.222, "formation_energy_eV_per_atom": -1.811, "structure_is_from": "Alexandria"}], "energy_above_that_mixture_meV_per_atom": -26}, "notes_on_the_results": {"notes": ["With a gap as narrow as this crystal's, r²SCAN+rVV10 can put the wrong valley lowest, as it does in Ge.", "Through its 4 S, Ag shares edges with 2 Ag and 2 Ce, and corners with 2 Ag (Ag–S–Ag 107°) and 1 Ce. Through its 6 S, Ce shares edges with 4 Ag and 2 Ce, and corners with 2 Ag. That count leaves out Rb.", "The relaxed crystal is itself among the listed phases, one from Alexandria.", "No moments survive from a start with parallel spins.", "The band gap is indirect, from Γ to the zone-boundary point k = (0.5, 0.5, −0.5). The least direct gap lies at Γ. Here k is in the reciprocal axes of the conventional cell.", "Its Ce comes out tetravalent, with no moment, which is doubtful in a compound without N, O, F or Cl: in our tests Ce was trivalent in all 30 such compounds that had a gap and a measured structure, though most of their formulas ask for that. So the real crystal, if it exists, may have moments on Ce, and then a narrower gap or none, whatever the method's usual error."]}, "run_times": {"relaxation_and_ground_state": ["The learned potential PET-MAD, first guess at the structure, which DFT may not use (9 atoms): 15 s on 4 vCPUs (AMD EPYC).", "r²SCAN+rVV10 single point (9 atoms, 48 k-points, spin-polarised): 8 s on 4 vCPUs (AMD EPYC).", "r²SCAN+rVV10 single point, 2 runs (9 atoms): 5 s (192 k-points) and 10 s (200 k-points) on 16 vCPUs.", "r²SCAN+rVV10 relaxation (9 atoms, 80 k-points, 5 steps): 12 s on 16 vCPUs (Intel Xeon).", "r²SCAN+rVV10 single point with band energies (9 atoms, 108 k-points, bands at 179 k-points): 13 s on 16 vCPUs (Intel Xeon).", "r²SCAN+rVV10 single point with band energies (9 atoms, 108 k-points, bands at 27 k-points): 11 s on 4 vCPUs (AMD EPYC).", "Together these used 13 vCPU-minutes."]}}